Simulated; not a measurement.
{"material": "amorphous Ga₀.₇Tb₀.₃O₁.₅ on 4H-SiC", "family": "amorphous insulators on GaN and silicon carbide", "design": {"channel": "4H-SiC", "host": "Ga", "guest": "Tb", "share": 0.3, "nitrogen": 0}, "what": "one periodic stack of amorphous Ga₀.₇Tb₀.₃O₁.₅ and 4H-SiC(0001), with two interfaces", "formula": "Ga28Tb12C120H24O72Si120", "method": "Quenched from the melt with the learned potential PET-MAD, and partly relaxed in r²SCAN (our DFT code) with the channel's inner planes held. The barriers use this stack's line-up, HSE06 edges for the channel, and dielectric-dependent PBE0 edges for the vibrating glass. The channel is two mirrored halves, whose backs are capped with hydrogen and face each other across a gap.", "check_against_measurements": {"summary": "Barriers for holes were compared with 18 photoemission values from three groups, mostly of simple oxides on GaN. A change of insulator within one group's values was 0.63 eV off, against 1.03 eV for predicting no change, but among the metal oxides alone it was hardly better than predicting no change. Barriers for electrons failed the same check (1.6 eV off, no better than no change), and oxynitrides, the interface's own dipole and the other properties are unchecked.", "properties": {"barrier for holes": {"bar": "missed, with an error in a change of 0.63 eV, where 0.5 was allowed and predicting no change gives 1.03", "least_change_taken_as_resolved": "0.65 eV"}}, "failed": {"barrier for electrons": "an error in a change of 1.63 eV, against a bar of 0.50 and 1.60 for predicting no change"}}, "known_limit": "Against 12 measured cases on GaN and SiC, ten of this method's conduction edges were within about 0.8 eV, as often high as low. MgO's was about 3 eV too low, and that of an oxide of Al and Ti 1.5 eV too high. So a change in the barrier for electrons between insulators was no better than predicting none. Where our DFT code holds a lanthanide's 4f shell in the core, it uses pslibrary's PAW files with an added f projector. That projector was set by agreement with VASP, so a repeat in VASP isn't wholly independent.", "caveats": ["The learned potential treated Tb as Y. DFT has Tb with its 4f shell in the core, so the edges leave out any 4f levels.", "By our own rule, a cell is partly crystallised if its cations' strongest Bragg peak is over half a perfect crystal's. Glassy ones have 0.15 to 0.4 of it, and some lie between.", "The hybrid's gaps of these glasses can miss those of real films by about 2 eV either way. Silica's is 9.9 eV against a measured 8.9 (Afanas'ev and Stesmans, 2000), and MgO's barriers on GaN are 2.3 eV for holes and 0.1 for electrons, against a measured 1.2 and 2.8 (Supardan and colleagues, 2019)."], "quench_ps": 13.8, "partly_crystallised": false, "strongest_bragg_peak_of_the_cations": 0.214, "barriers_ev": {"electrons": -0.579, "holes": 2.544}, "r2scan_gap_at_one_k_point_ev": 1.619, "largest_force_left_ev_angstrom": 0.087, "structure_from_learned_potential": {"lattice_angstrom": [[9.228, 5.328, 0.0], [-9.228, 5.328, 0.0], [0.0, 0.0, 44.49]], "sites_fractional": [["Si", 0.9998, 0.5061, 0.6191], ["Si", 0.1692, 0.8347, 0.617], ["Si", 0.9985, 0.9966, 0.6155], ["Si", 0.1676, 0.3343, 0.6174], ["Si", 0.3289, 0.6652, 0.6173], ["Si", 0.3355, 0.1657, 0.616], ["Si", 0.4983, 0.496, 0.6164], ["Si", 0.6621, 0.8296, 0.6158], ["Si", 0.5026, 0.9994, 0.6165], ["Si", 0.6657, 0.3306, 0.6173], ["Si", 0.8326, 0.6692, 0.6153], ["Si", 0.836, 0.1686, 0.6172], ["C", 0.1653, 0.6666, 0.6023], ["C", 0.3364, 0.0008, 0.6022], ["C", 0.1666, 0.1658, 0.6025], ["C", 0.3325, 0.4999, 0.6025], ["C", 0.4973, 0.8311, 0.6022], ["C", 0.5003, 0.3312, 0.602], ["C", 0.6644, 0.6656, 0.6017], ["C", 0.8316, 0.998, 0.6024], ["C", 0.6684, 0.1665, 0.6022], ["C", 0.8316, 0.4999, 0.603], ["C", 0.0011, 0.8332, 0.6016], ["C", 0.0014, 0.3372, 0.6038], ["Si", 0.1661, 0.6662, 0.56], ["Si", 0.3341, 0.0001, 0.5597], ["Si", 0.1667, 0.1667, 0.5597], ["Si", 0.3328, 0.5, 0.56], ["Si", 0.4992, 0.8328, 0.5597], ["Si", 0.5001, 0.3328, 0.5596], ["Si", 0.666, 0.6665, 0.5594], ["Si", 0.8328, 0.9996, 0.5597], ["Si", 0.667, 0.1668, 0.5598], ["Si", 0.8332, 0.4997, 0.5601], ["Si", 0.0004, 0.8332, 0.5594], ["Si", 0.0004, 0.3347, 0.5605], ["C", 0.1667, 0.5, 0.5453], ["C", 0.3333, 0.8333, 0.5453], ["C", 0.1667, 1.0, 0.5453], ["C", 0.3333, 0.3333, 0.5453], ["C", 0.5, 0.6667, 0.5453], ["C", 0.5, 0.1667, 0.5453], ["C", 0.6667, 0.5, 0.5453], ["C", 0.8333, 0.8333, 0.5453], ["C", 0.6667, 1.0, 0.5453], ["C", 0.8333, 0.3333, 0.5453], ["C", 0.0, 0.6667, 0.5453], ["C", 0.0, 0.1667, 0.5453], ["Si", 0.1667, 0.5, 0.5028], ["Si", 0.3333, 0.8333, 0.5028], ["Si", 0.1667, 1.0, 0.5028], ["Si", 0.3333, 0.3333, 0.5028], ["Si", 0.5, 0.6667, 0.5028], ["Si", 0.5, 0.1667, 0.5028], ["Si", 0.6667, 0.5, 0.5028], ["Si", 0.8333, 0.8333, 0.5028], ["Si", 0.6667, 1.0, 0.5028], ["Si", 0.8333, 0.3333, 0.5028], ["Si", 0.0, 0.6667, 0.5028], ["Si", 0.0, 0.1667, 0.5028], ["C", 0.1667, 0.6667, 0.4886], ["C", 0.3333, 0.0, 0.4886], ["C", 0.1667, 0.1667, 0.4886], ["C", 0.3333, 0.5, 0.4886], ["C", 0.5, 0.8333, 0.4886], ["C", 0.5, 0.3333, 0.4886], ["C", 0.6667, 0.6667, 0.4886], ["C", 0.8333, 0.0, 0.4886], ["C", 0.6667, 0.1667, 0.4886], ["C", 0.8333, 0.5, 0.4886], ["C", 0.0, 0.8333, 0.4886], ["C", 0.0, 0.3333, 0.4886], ["Si", 0.1667, 0.6667, 0.4462], ["Si", 0.3333, 0.0, 0.4462], ["Si", 0.1667, 0.1667, 0.4462], ["Si", 0.3333, 0.5, 0.4462], ["Si", 0.5, 0.8333, 0.4462], ["Si", 0.5, 0.3333, 0.4462], ["Si", 0.6667, 0.6667, 0.4462], ["Si", 0.8333, 0.0, 0.4462], ["Si", 0.6667, 0.1667, 0.4462], ["Si", 0.8333, 0.5, 0.4462], ["Si", 0.0, 0.8333, 0.4462], ["Si", 0.0, 0.3333, 0.4462], ["C", 1.0, 0.5, 0.4322], ["C", 0.1667, 0.8333, 0.4322], ["C", 0.0, 0.0, 0.4322], ["C", 0.1667, 0.3333, 0.4322], ["C", 0.3333, 0.6667, 0.4322], ["C", 0.3333, 0.1667, 0.4322], ["C", 0.5, 0.5, 0.4322], ["C", 0.6667, 0.8333, 0.4322], ["C", 0.5, 1.0, 0.4322], ["C", 0.6667, 0.3333, 0.4322], ["C", 0.8333, 0.6667, 0.4322], ["C", 0.8333, 0.1667, 0.4322], ["Si", 1.0, 0.5, 0.3896], ["Si", 0.1667, 0.8333, 0.3896], ["Si", 0.0, 0.0, 0.3896], ["Si", 0.1667, 0.3333, 0.3896], ["Si", 0.3333, 0.6667, 0.3896], ["Si", 0.3333, 0.1667, 0.3896], ["Si", 0.5, 0.5, 0.3896], ["Si", 0.6667, 0.8333, 0.3896], ["Si", 0.5, 1.0, 0.3896], ["Si", 0.6667, 0.3333, 0.3896], ["Si", 0.8333, 0.6667, 0.3896], ["Si", 0.8333, 0.1667, 0.3896], ["C", 0.1667, 0.6667, 0.3754], ["C", 0.3333, 0.0, 0.3754], ["C", 0.1667, 0.1667, 0.3754], ["C", 0.3333, 0.5, 0.3754], ["C", 0.5, 0.8333, 0.3754], ["C", 0.5, 0.3333, 0.3754], ["C", 0.6667, 0.6667, 0.3754], ["C", 0.8333, 0.0, 0.3754], ["C", 0.6667, 0.1667, 0.3754], ["C", 0.8333, 0.5, 0.3754], ["C", 0.0, 0.8333, 0.3754], ["C", 0.0, 0.3333, 0.3754], ["H", 0.1667, 0.6667, 0.3514], ["H", 0.3333, 0.0, 0.3514], ["H", 0.1667, 0.1667, 0.3514], ["H", 0.3333, 0.5, 0.3514], ["H", 0.5, 0.8333, 0.3514], ["H", 0.5, 0.3333, 0.3514], ["H", 0.6667, 0.6667, 0.3514], ["H", 0.8333, 0.0, 0.3514], ["H", 0.6667, 0.1667, 0.3514], ["H", 0.8333, 0.5, 0.3514], ["H", 0.0, 0.8333, 0.3514], ["H", 0.0, 0.3333, 0.3514], ["Si", 0.9986, 0.5006, 0.0017], ["Si", 0.1661, 0.8354, 0.0028], ["Si", 0.0022, 0.0042, 0.0019], ["Si", 0.1659, 0.3353, 0.9998], ["Si", 0.3296, 0.668, 0.9991], ["Si", 0.3403, 0.172, 0.9983], ["Si", 0.5026, 0.505, 0.0003], ["Si", 0.6668, 0.8342, 0.9988], ["Si", 0.4989, 0.9972, 0.9998], ["Si", 0.6656, 0.3339, 0.0005], ["Si", 0.8322, 0.6684, 0.0003], ["Si", 0.8351, 0.1663, 0.0013], ["C", 0.1653, 0.6677, 0.0148], ["C", 0.3353, 0.0032, 0.0139], ["C", 0.1714, 0.1708, 0.0133], ["C", 0.3315, 0.5021, 0.0133], ["C", 0.4981, 0.8318, 0.0136], ["C", 0.5014, 0.3359, 0.0143], ["C", 0.6681, 0.67, 0.0144], ["C", 0.8342, 0.0006, 0.0145], ["C", 0.6661, 0.1654, 0.0137], ["C", 0.8319, 0.5008, 0.0143], ["C", 0.9998, 0.8359, 0.0149], ["C", 0.0006, 0.3342, 0.0149], ["Si", 0.1667, 0.6667, 0.0571], ["Si", 0.3342, 0.0012, 0.0566], ["Si", 0.1682, 0.1679, 0.0564], ["Si", 0.3328, 0.5006, 0.0562], ["Si", 0.4995, 0.8327, 0.0562], ["Si", 0.5001, 0.3336, 0.0565], ["Si", 0.6669, 0.6674, 0.0565], ["Si", 0.8331, 0.9997, 0.0568], ["Si", 0.6663, 0.1661, 0.0565], ["Si", 0.8326, 0.5, 0.0567], ["Si", 0.9995, 0.8337, 0.0572], ["Si", 0.0003, 0.3334, 0.057], ["C", 0.1667, 0.5, 0.0706], ["C", 0.3333, 0.8333, 0.0706], ["C", 0.1667, 1.0, 0.0706], ["C", 0.3333, 0.3333, 0.0706], ["C", 0.5, 0.6667, 0.0706], ["C", 0.5, 0.1667, 0.0706], ["C", 0.6667, 0.5, 0.0706], ["C", 0.8333, 0.8333, 0.0706], ["C", 0.6667, 1.0, 0.0706], ["C", 0.8333, 0.3333, 0.0706], ["C", 0.0, 0.6667, 0.0706], ["C", 0.0, 0.1667, 0.0706], ["Si", 0.1667, 0.5, 0.1132], ["Si", 0.3333, 0.8333, 0.1132], ["Si", 0.1667, 1.0, 0.1132], ["Si", 0.3333, 0.3333, 0.1132], ["Si", 0.5, 0.6667, 0.1132], ["Si", 0.5, 0.1667, 0.1132], ["Si", 0.6667, 0.5, 0.1132], ["Si", 0.8333, 0.8333, 0.1132], ["Si", 0.6667, 1.0, 0.1132], ["Si", 0.8333, 0.3333, 0.1132], ["Si", 0.0, 0.6667, 0.1132], ["Si", 0.0, 0.1667, 0.1132], ["C", 0.1667, 0.6667, 0.1274], ["C", 0.3333, 0.0, 0.1274], ["C", 0.1667, 0.1667, 0.1274], ["C", 0.3333, 0.5, 0.1274], ["C", 0.5, 0.8333, 0.1274], ["C", 0.5, 0.3333, 0.1274], ["C", 0.6667, 0.6667, 0.1274], ["C", 0.8333, 0.0, 0.1274], ["C", 0.6667, 0.1667, 0.1274], ["C", 0.8333, 0.5, 0.1274], ["C", 0.0, 0.8333, 0.1274], ["C", 0.0, 0.3333, 0.1274], ["Si", 0.1667, 0.6667, 0.1698], ["Si", 0.3333, 0.0, 0.1698], ["Si", 0.1667, 0.1667, 0.1698], ["Si", 0.3333, 0.5, 0.1698], ["Si", 0.5, 0.8333, 0.1698], ["Si", 0.5, 0.3333, 0.1698], ["Si", 0.6667, 0.6667, 0.1698], ["Si", 0.8333, 0.0, 0.1698], ["Si", 0.6667, 0.1667, 0.1698], ["Si", 0.8333, 0.5, 0.1698], ["Si", 0.0, 0.8333, 0.1698], ["Si", 0.0, 0.3333, 0.1698], ["C", 1.0, 0.5, 0.1838], ["C", 0.1667, 0.8333, 0.1838], ["C", 0.0, 0.0, 0.1838], ["C", 0.1667, 0.3333, 0.1838], ["C", 0.3333, 0.6667, 0.1838], ["C", 0.3333, 0.1667, 0.1838], ["C", 0.5, 0.5, 0.1838], ["C", 0.6667, 0.8333, 0.1838], ["C", 0.5, 1.0, 0.1838], ["C", 0.6667, 0.3333, 0.1838], ["C", 0.8333, 0.6667, 0.1838], ["C", 0.8333, 0.1667, 0.1838], ["Si", 1.0, 0.5, 0.2264], ["Si", 0.1667, 0.8333, 0.2264], ["Si", 0.0, 0.0, 0.2264], ["Si", 0.1667, 0.3333, 0.2264], ["Si", 0.3333, 0.6667, 0.2264], ["Si", 0.3333, 0.1667, 0.2264], ["Si", 0.5, 0.5, 0.2264], ["Si", 0.6667, 0.8333, 0.2264], ["Si", 0.5, 1.0, 0.2264], ["Si", 0.6667, 0.3333, 0.2264], ["Si", 0.8333, 0.6667, 0.2264], ["Si", 0.8333, 0.1667, 0.2264], ["C", 0.1667, 0.6667, 0.2406], ["C", 0.3333, 0.0, 0.2406], ["C", 0.1667, 0.1667, 0.2406], ["C", 0.3333, 0.5, 0.2406], ["C", 0.5, 0.8333, 0.2406], ["C", 0.5, 0.3333, 0.2406], ["C", 0.6667, 0.6667, 0.2406], ["C", 0.8333, 0.0, 0.2406], ["C", 0.6667, 0.1667, 0.2406], ["C", 0.8333, 0.5, 0.2406], ["C", 0.0, 0.8333, 0.2406], ["C", 0.0, 0.3333, 0.2406], ["H", 0.1667, 0.6667, 0.2646], ["H", 0.3333, 0.0, 0.2646], ["H", 0.1667, 0.1667, 0.2646], ["H", 0.3333, 0.5, 0.2646], ["H", 0.5, 0.8333, 0.2646], ["H", 0.5, 0.3333, 0.2646], ["H", 0.6667, 0.6667, 0.2646], ["H", 0.8333, 0.0, 0.2646], ["H", 0.6667, 0.1667, 0.2646], ["H", 0.8333, 0.5, 0.2646], ["H", 0.0, 0.8333, 0.2646], ["H", 0.0, 0.3333, 0.2646], ["O", 0.3043, 0.6701, 0.9619], ["O", 0.1652, 0.1981, 0.9085], ["Tb", 0.7951, 0.2644, 0.8749], ["Ga", 0.8557, 0.821, 0.681], ["O", 0.5679, 0.6822, 0.8294], ["O", 0.0319, 0.0044, 0.8549], ["Ga", 0.2989, 0.6511, 0.8848], ["Tb", 0.6504, 0.0312, 0.7537], ["Ga", 0.9972, 0.8384, 0.9478], ["Ga", 0.1684, 0.1612, 0.6679], ["Ga", 0.882, 0.7145, 0.8865], ["O", 0.7853, 0.2855, 0.7678], ["Tb", 0.6028, 0.3005, 0.7911], ["O", 0.6521, 0.5338, 0.7734], ["O", 0.7579, 0.0455, 0.8055], ["O", 0.6679, 0.8469, 0.9631], ["O", 0.8457, 0.6813, 0.9638], ["O", 0.7754, 0.8065, 0.8823], ["O", 0.1589, 0.8371, 0.9653], ["O", 0.6659, 0.3241, 0.9634], ["O", 0.8591, 0.8303, 0.801], ["Ga", 0.1758, 0.3436, 0.8722], ["O", 0.997, 0.5265, 0.6557], ["O", 0.6034, 0.795, 0.7666], ["Ga", 0.0219, 0.1629, 0.9383], ["Ga", 0.3016, 0.0289, 0.7778], ["Ga", 0.8138, 0.5253, 0.8431], ["O", 0.4539, 0.2544, 0.9006], ["O", 0.3101, 0.9724, 0.7132], ["O", 0.0341, 0.8525, 0.9084], ["O", 0.0441, 0.3156, 0.7192], ["O", 0.3656, 0.7128, 0.7173], ["O", 0.1564, 0.3305, 0.9618], ["Ga", 0.6879, 0.0079, 0.6729], ["Ga", 0.0202, 0.8755, 0.8247], ["Ga", 0.4262, 0.6594, 0.7496], ["O", 0.497, 0.4909, 0.6524], ["O", 0.9911, 0.7981, 0.7027], ["O", 0.5053, 0.521, 0.888], ["Ga", 0.4902, 0.154, 0.9342], ["Tb", 0.4778, 0.63, 0.6824], ["Ga", 0.1349, 0.9511, 0.7215], ["O", 0.9875, 0.2369, 0.8588], ["O", 0.652, 0.826, 0.6537], ["O", 0.6637, 0.1744, 0.918], ["O", 0.1723, 0.3232, 0.6544], ["O", 0.8928, 0.4178, 0.8354], ["O", 0.4173, 0.4917, 0.7304], ["Tb", 0.2276, 0.0552, 0.8853], ["Tb", 0.3777, 0.3878, 0.9289], ["O", 0.1846, 0.6832, 0.9116], ["O", 0.2406, 0.4721, 0.9068], ["Ga", 0.122, 0.5078, 0.9341], ["O", 0.8297, 0.6804, 0.6521], ["O", 0.9707, 0.543, 0.7184], ["O", 0.6215, 0.4422, 0.8322], ["O", 0.9609, 0.7142, 0.8474], ["Tb", 0.1783, 0.7079, 0.6878], ["Tb", 0.4929, 0.1482, 0.6881], ["O", 0.1378, 0.1294, 0.7098], ["Ga", 0.6018, 0.5068, 0.7323], ["O", 0.8463, 0.1712, 0.9641], ["O", 0.4186, 0.8349, 0.8311], ["O", 0.1225, 0.9567, 0.7631], ["Tb", 0.9373, 0.2896, 0.806], ["Tb", 0.6464, 0.9517, 0.9242], ["Ga", 0.6572, 0.689, 0.7923], ["O", 0.6104, 0.352, 0.7178], ["O", 0.4858, 0.9868, 0.9622], ["O", 0.2204, 0.9973, 0.8205], ["Ga", 0.5957, 0.0005, 0.8321], ["Tb", 0.805, 0.5069, 0.6842], ["O", 0.3323, 0.1635, 0.6539], ["O", 0.8107, 0.9564, 0.6978], ["O", 0.3599, 0.1841, 0.9611], ["O", 0.0813, 0.4272, 0.7726], ["Ga", 0.2969, 0.8288, 0.9401], ["O", 0.3026, 0.2785, 0.8537], ["O", 0.324, 0.6636, 0.6543], ["O", 0.1808, 0.842, 0.6528], ["O", 0.0035, 0.9953, 0.6531], ["O", 0.0107, 0.008, 0.964], ["O", 0.6604, 0.324, 0.6542], ["O", 0.3513, 0.9818, 0.9142], ["O", 0.7793, 0.5128, 0.8851], ["Ga", 0.5172, 0.3806, 0.8673], ["O", 0.8746, 0.0569, 0.9129], ["O", 0.9534, 0.3674, 0.9143], ["O", 0.3549, 0.5534, 0.785], ["O", 0.8869, 0.0836, 0.7525], ["Ga", 0.8166, 0.314, 0.944], ["O", 0.0758, 0.1766, 0.7991], ["Tb", 0.2093, 0.3344, 0.7548], ["Ga", 0.8845, 0.0244, 0.8718], ["Ga", 0.3804, 0.6558, 0.8193], ["O", 0.3601, 0.2378, 0.7851], ["O", 0.836, 0.1622, 0.6537], ["Ga", 0.8978, 0.0065, 0.787], ["O", 0.6898, 0.6491, 0.7035], ["O", 0.4879, 0.7691, 0.8943], ["O", 0.9894, 0.4894, 0.9648], ["O", 0.5027, 0.5103, 0.9647], ["O", 0.4833, 0.0616, 0.7774], ["O", 0.2541, 0.5378, 0.8506], ["O", 0.518, 0.0021, 0.6536], ["Ga", 0.9518, 0.3983, 0.7413], ["Ga", 0.233, 0.1828, 0.8174], ["O", 0.7055, 0.0187, 0.8678], ["Ga", 0.9534, 0.1234, 0.7128], ["Ga", 0.5876, 0.7008, 0.8708], ["O", 0.6132, 0.1814, 0.8364], ["O", 0.6445, 0.0783, 0.7076]]}, "structure_after_r2scan": {"lattice_angstrom": [[9.228, 5.328, 0.0], [-9.228, 5.328, 0.0], [0.0, 0.0, 44.49]], "sites_fractional": [["Si", 0.9975, 0.5032, 0.6177], ["Si", 0.1694, 0.8334, 0.6172], ["Si", 0.9976, 0.996, 0.6147], ["Si", 0.167, 0.3353, 0.616], ["Si", 0.3288, 0.6636, 0.6162], ["Si", 0.3348, 0.1648, 0.6153], ["Si", 0.4981, 0.4956, 0.6156], ["Si", 0.6618, 0.8295, 0.6151], ["Si", 0.5016, 0.9992, 0.6162], ["Si", 0.6641, 0.3296, 0.6167], ["Si", 0.8323, 0.6699, 0.6148], ["Si", 0.8349, 0.1673, 0.6166], ["C", 0.1646, 0.6655, 0.6021], ["C", 0.3352, 0.9997, 0.6022], ["C", 0.1661, 0.1655, 0.6021], ["C", 0.3328, 0.4995, 0.6017], ["C", 0.4968, 0.8311, 0.602], ["C", 0.4993, 0.3305, 0.6017], ["C", 0.664, 0.6654, 0.6014], ["C", 0.8311, 0.9976, 0.6021], ["C", 0.6677, 0.166, 0.602], ["C", 0.83, 0.4995, 0.6027], ["C", 0.0018, 0.8329, 0.6016], ["C", 0.9998, 0.3357, 0.6031], ["Si", 0.1661, 0.6662, 0.5598], ["Si", 0.3339, 0.9998, 0.5596], ["Si", 0.1668, 0.1665, 0.5595], ["Si", 0.333, 0.5, 0.5595], ["Si", 0.4991, 0.8328, 0.5595], ["Si", 0.5, 0.3326, 0.5594], ["Si", 0.6659, 0.6665, 0.5592], ["Si", 0.8326, 0.9994, 0.5595], ["Si", 0.6668, 0.1667, 0.5597], ["Si", 0.8327, 0.4996, 0.5599], ["Si", 0.0007, 0.8331, 0.5594], ["Si", 0.9999, 0.3343, 0.5601], ["C", 0.1667, 0.5, 0.5453], ["C", 0.3333, 0.8333, 0.5453], ["C", 0.1667, 1.0, 0.5453], ["C", 0.3333, 0.3333, 0.5453], ["C", 0.5, 0.6667, 0.5453], ["C", 0.5, 0.1667, 0.5453], ["C", 0.6667, 0.5, 0.5453], ["C", 0.8333, 0.8333, 0.5453], ["C", 0.6667, 1.0, 0.5453], ["C", 0.8333, 0.3333, 0.5453], ["C", 0.0, 0.6667, 0.5453], ["C", 0.0, 0.1667, 0.5453], ["Si", 0.1667, 0.5, 0.5028], ["Si", 0.3333, 0.8333, 0.5028], ["Si", 0.1667, 1.0, 0.5028], ["Si", 0.3333, 0.3333, 0.5028], ["Si", 0.5, 0.6667, 0.5028], ["Si", 0.5, 0.1667, 0.5028], ["Si", 0.6667, 0.5, 0.5028], ["Si", 0.8333, 0.8333, 0.5028], ["Si", 0.6667, 1.0, 0.5028], ["Si", 0.8333, 0.3333, 0.5028], ["Si", 0.0, 0.6667, 0.5028], ["Si", 0.0, 0.1667, 0.5028], ["C", 0.1667, 0.6667, 0.4886], ["C", 0.3333, 0.0, 0.4886], ["C", 0.1667, 0.1667, 0.4886], ["C", 0.3333, 0.5, 0.4886], ["C", 0.5, 0.8333, 0.4886], ["C", 0.5, 0.3333, 0.4886], ["C", 0.6667, 0.6667, 0.4886], ["C", 0.8333, 0.0, 0.4886], ["C", 0.6667, 0.1667, 0.4886], ["C", 0.8333, 0.5, 0.4886], ["C", 0.0, 0.8333, 0.4886], ["C", 0.0, 0.3333, 0.4886], ["Si", 0.1667, 0.6667, 0.4462], ["Si", 0.3333, 0.0, 0.4462], ["Si", 0.1667, 0.1667, 0.4462], ["Si", 0.3333, 0.5, 0.4462], ["Si", 0.5, 0.8333, 0.4462], ["Si", 0.5, 0.3333, 0.4462], ["Si", 0.6667, 0.6667, 0.4462], ["Si", 0.8333, 0.0, 0.4462], ["Si", 0.6667, 0.1667, 0.4462], ["Si", 0.8333, 0.5, 0.4462], ["Si", 0.0, 0.8333, 0.4462], ["Si", 0.0, 0.3333, 0.4462], ["C", 1.0, 0.5, 0.4322], ["C", 0.1667, 0.8333, 0.4322], ["C", 0.0, 0.0, 0.4322], ["C", 0.1667, 0.3333, 0.4322], ["C", 0.3333, 0.6667, 0.4322], ["C", 0.3333, 0.1667, 0.4322], ["C", 0.5, 0.5, 0.4322], ["C", 0.6667, 0.8333, 0.4322], ["C", 0.5, 1.0, 0.4322], ["C", 0.6667, 0.3333, 0.4322], ["C", 0.8333, 0.6667, 0.4322], ["C", 0.8333, 0.1667, 0.4322], ["Si", 1.0, 0.5, 0.3896], ["Si", 0.1667, 0.8333, 0.3896], ["Si", 0.0, 0.0, 0.3896], ["Si", 0.1667, 0.3333, 0.3896], ["Si", 0.3333, 0.6667, 0.3896], ["Si", 0.3333, 0.1667, 0.3896], ["Si", 0.5, 0.5, 0.3896], ["Si", 0.6667, 0.8333, 0.3896], ["Si", 0.5, 1.0, 0.3896], ["Si", 0.6667, 0.3333, 0.3896], ["Si", 0.8333, 0.6667, 0.3896], ["Si", 0.8333, 0.1667, 0.3896], ["C", 0.1667, 0.6667, 0.3754], ["C", 0.3333, 0.0, 0.3754], ["C", 0.1667, 0.1667, 0.3754], ["C", 0.3333, 0.5, 0.3754], ["C", 0.5, 0.8333, 0.3754], ["C", 0.5, 0.3333, 0.3754], ["C", 0.6667, 0.6667, 0.3754], ["C", 0.8333, 0.0, 0.3754], ["C", 0.6667, 0.1667, 0.3754], ["C", 0.8333, 0.5, 0.3754], ["C", 0.0, 0.8333, 0.3754], ["C", 0.0, 0.3333, 0.3754], ["H", 0.1667, 0.6667, 0.3514], ["H", 0.3333, 0.0, 0.3514], ["H", 0.1667, 0.1667, 0.3514], ["H", 0.3333, 0.5, 0.3514], ["H", 0.5, 0.8333, 0.3514], ["H", 0.5, 0.3333, 0.3514], ["H", 0.6667, 0.6667, 0.3514], ["H", 0.8333, 0.0, 0.3514], ["H", 0.6667, 0.1667, 0.3514], ["H", 0.8333, 0.5, 0.3514], ["H", 0.0, 0.8333, 0.3514], ["H", 0.0, 0.3333, 0.3514], ["Si", 0.9985, 0.4996, 0.0013], ["Si", 0.1667, 0.8342, 0.0024], ["Si", 0.0014, 0.0019, 0.0016], ["Si", 0.1661, 0.3351, 0.9995], ["Si", 0.3305, 0.6666, 0.9991], ["Si", 0.341, 0.1703, 0.998], ["Si", 0.5026, 0.5034, 0.9998], ["Si", 0.6671, 0.8327, 0.9986], ["Si", 0.4998, 0.9962, 0.9998], ["Si", 0.666, 0.3325, 0.0001], ["Si", 0.8316, 0.6664, 0.9998], ["Si", 0.8356, 0.165, 0.0011], ["C", 0.1657, 0.6667, 0.0145], ["C", 0.3355, 0.0017, 0.0137], ["C", 0.1711, 0.1695, 0.0126], ["C", 0.3321, 0.501, 0.0132], ["C", 0.4988, 0.8308, 0.0135], ["C", 0.5018, 0.3348, 0.0139], ["C", 0.6679, 0.6683, 0.0141], ["C", 0.8342, 0.9993, 0.0144], ["C", 0.6667, 0.1646, 0.0136], ["C", 0.8319, 0.4995, 0.0139], ["C", 0.9999, 0.8343, 0.0146], ["C", 0.0008, 0.3335, 0.0147], ["Si", 0.1666, 0.6664, 0.0569], ["Si", 0.3342, 0.0009, 0.0565], ["Si", 0.1682, 0.1677, 0.0561], ["Si", 0.3329, 0.5004, 0.0561], ["Si", 0.4995, 0.8324, 0.0562], ["Si", 0.5003, 0.3335, 0.0563], ["Si", 0.6669, 0.667, 0.0563], ["Si", 0.8331, 0.9995, 0.0567], ["Si", 0.6664, 0.1659, 0.0564], ["Si", 0.8324, 0.4998, 0.0566], ["Si", 0.9994, 0.8333, 0.057], ["Si", 0.0004, 0.3333, 0.0569], ["C", 0.1667, 0.5, 0.0706], ["C", 0.3333, 0.8333, 0.0706], ["C", 0.1667, 1.0, 0.0706], ["C", 0.3333, 0.3333, 0.0706], ["C", 0.5, 0.6667, 0.0706], ["C", 0.5, 0.1667, 0.0706], ["C", 0.6667, 0.5, 0.0706], ["C", 0.8333, 0.8333, 0.0706], ["C", 0.6667, 1.0, 0.0706], ["C", 0.8333, 0.3333, 0.0706], ["C", 0.0, 0.6667, 0.0706], ["C", 0.0, 0.1667, 0.0706], ["Si", 0.1667, 0.5, 0.1132], ["Si", 0.3333, 0.8333, 0.1132], ["Si", 0.1667, 1.0, 0.1132], ["Si", 0.3333, 0.3333, 0.1132], ["Si", 0.5, 0.6667, 0.1132], ["Si", 0.5, 0.1667, 0.1132], ["Si", 0.6667, 0.5, 0.1132], ["Si", 0.8333, 0.8333, 0.1132], ["Si", 0.6667, 1.0, 0.1132], ["Si", 0.8333, 0.3333, 0.1132], ["Si", 0.0, 0.6667, 0.1132], ["Si", 0.0, 0.1667, 0.1132], ["C", 0.1667, 0.6667, 0.1274], ["C", 0.3333, 0.0, 0.1274], ["C", 0.1667, 0.1667, 0.1274], ["C", 0.3333, 0.5, 0.1274], ["C", 0.5, 0.8333, 0.1274], ["C", 0.5, 0.3333, 0.1274], ["C", 0.6667, 0.6667, 0.1274], ["C", 0.8333, 0.0, 0.1274], ["C", 0.6667, 0.1667, 0.1274], ["C", 0.8333, 0.5, 0.1274], ["C", 0.0, 0.8333, 0.1274], ["C", 0.0, 0.3333, 0.1274], ["Si", 0.1667, 0.6667, 0.1698], ["Si", 0.3333, 0.0, 0.1698], ["Si", 0.1667, 0.1667, 0.1698], ["Si", 0.3333, 0.5, 0.1698], ["Si", 0.5, 0.8333, 0.1698], ["Si", 0.5, 0.3333, 0.1698], ["Si", 0.6667, 0.6667, 0.1698], ["Si", 0.8333, 0.0, 0.1698], ["Si", 0.6667, 0.1667, 0.1698], ["Si", 0.8333, 0.5, 0.1698], ["Si", 0.0, 0.8333, 0.1698], ["Si", 0.0, 0.3333, 0.1698], ["C", 1.0, 0.5, 0.1838], ["C", 0.1667, 0.8333, 0.1838], ["C", 0.0, 0.0, 0.1838], ["C", 0.1667, 0.3333, 0.1838], ["C", 0.3333, 0.6667, 0.1838], ["C", 0.3333, 0.1667, 0.1838], ["C", 0.5, 0.5, 0.1838], ["C", 0.6667, 0.8333, 0.1838], ["C", 0.5, 1.0, 0.1838], ["C", 0.6667, 0.3333, 0.1838], ["C", 0.8333, 0.6667, 0.1838], ["C", 0.8333, 0.1667, 0.1838], ["Si", 1.0, 0.5, 0.2264], ["Si", 0.1667, 0.8333, 0.2264], ["Si", 0.0, 0.0, 0.2264], ["Si", 0.1667, 0.3333, 0.2264], ["Si", 0.3333, 0.6667, 0.2264], ["Si", 0.3333, 0.1667, 0.2264], ["Si", 0.5, 0.5, 0.2264], ["Si", 0.6667, 0.8333, 0.2264], ["Si", 0.5, 1.0, 0.2264], ["Si", 0.6667, 0.3333, 0.2264], ["Si", 0.8333, 0.6667, 0.2264], ["Si", 0.8333, 0.1667, 0.2264], ["C", 0.1667, 0.6667, 0.2406], ["C", 0.3333, 0.0, 0.2406], ["C", 0.1667, 0.1667, 0.2406], ["C", 0.3333, 0.5, 0.2406], ["C", 0.5, 0.8333, 0.2406], ["C", 0.5, 0.3333, 0.2406], ["C", 0.6667, 0.6667, 0.2406], ["C", 0.8333, 0.0, 0.2406], ["C", 0.6667, 0.1667, 0.2406], ["C", 0.8333, 0.5, 0.2406], ["C", 0.0, 0.8333, 0.2406], ["C", 0.0, 0.3333, 0.2406], ["H", 0.1667, 0.6667, 0.2646], ["H", 0.3333, 0.0, 0.2646], ["H", 0.1667, 0.1667, 0.2646], ["H", 0.3333, 0.5, 0.2646], ["H", 0.5, 0.8333, 0.2646], ["H", 0.5, 0.3333, 0.2646], ["H", 0.6667, 0.6667, 0.2646], ["H", 0.8333, 0.0, 0.2646], ["H", 0.6667, 0.1667, 0.2646], ["H", 0.8333, 0.5, 0.2646], ["H", 0.0, 0.8333, 0.2646], ["H", 0.0, 0.3333, 0.2646], ["O", 0.3068, 0.6669, 0.9616], ["O", 0.1705, 0.1803, 0.9123], ["Tb", 0.8155, 0.2517, 0.875], ["Ga", 0.8546, 0.8265, 0.6801], ["O", 0.5777, 0.6781, 0.8278], ["O", 0.0399, 0.991, 0.8556], ["Ga", 0.3033, 0.6426, 0.8852], ["Tb", 0.6578, 0.0288, 0.754], ["Ga", 0.9969, 0.8341, 0.9477], ["Ga", 0.1682, 0.1668, 0.6656], ["Ga", 0.8921, 0.7132, 0.8855], ["O", 0.7844, 0.2852, 0.7658], ["Tb", 0.6075, 0.2992, 0.7899], ["O", 0.659, 0.5383, 0.7729], ["O", 0.7703, 0.0279, 0.8002], ["O", 0.6696, 0.8427, 0.9627], ["O", 0.8447, 0.6771, 0.9632], ["O", 0.782, 0.7998, 0.8814], ["O", 0.1603, 0.8357, 0.9648], ["O", 0.6676, 0.3206, 0.9627], ["O", 0.8756, 0.8332, 0.7982], ["Ga", 0.1909, 0.3495, 0.8672], ["O", 0.9908, 0.519, 0.6543], ["O", 0.6071, 0.7891, 0.7634], ["Ga", 0.0231, 0.1581, 0.9385], ["Ga", 0.3101, 0.0492, 0.7679], ["Ga", 0.8382, 0.5148, 0.8423], ["O", 0.4703, 0.2563, 0.9012], ["O", 0.3162, 0.0257, 0.7248], ["O", 0.0399, 0.8446, 0.9085], ["O", 0.0438, 0.3346, 0.7155], ["O", 0.3593, 0.7129, 0.7166], ["O", 0.157, 0.3343, 0.9612], ["Ga", 0.6832, 0.0073, 0.6723], ["Ga", 0.0283, 0.8721, 0.824], ["Ga", 0.424, 0.659, 0.7486], ["O", 0.4982, 0.4907, 0.6518], ["O", 0.9968, 0.81, 0.7011], ["O", 0.5151, 0.5217, 0.8875], ["Ga", 0.4973, 0.15, 0.9352], ["Tb", 0.4792, 0.6302, 0.6819], ["Ga", 0.1237, 0.9685, 0.7198], ["O", 0.9997, 0.2255, 0.8584], ["O", 0.6524, 0.8261, 0.6532], ["O", 0.6707, 0.172, 0.9173], ["O", 0.1718, 0.3279, 0.6529], ["O", 0.9381, 0.4258, 0.8396], ["O", 0.4176, 0.4935, 0.7289], ["Tb", 0.2364, 0.0577, 0.8859], ["Tb", 0.3807, 0.3812, 0.9282], ["O", 0.1888, 0.6735, 0.9116], ["O", 0.2426, 0.4602, 0.9045], ["Ga", 0.1295, 0.4992, 0.9352], ["O", 0.8305, 0.6844, 0.6515], ["O", 0.9641, 0.5468, 0.7174], ["O", 0.6424, 0.4301, 0.8341], ["O", 0.9652, 0.7087, 0.8465], ["Tb", 0.1642, 0.679, 0.6854], ["Tb", 0.4949, 0.1555, 0.6884], ["O", 0.1351, 0.1446, 0.7068], ["Ga", 0.6031, 0.5122, 0.7327], ["O", 0.848, 0.1683, 0.9638], ["O", 0.4391, 0.8419, 0.826], ["O", 0.1056, 0.9928, 0.7606], ["Tb", 0.9261, 0.2717, 0.8052], ["Tb", 0.6468, 0.9467, 0.9241], ["Ga", 0.6754, 0.702, 0.7909], ["O", 0.6107, 0.3585, 0.7166], ["O", 0.4898, 0.9855, 0.9622], ["O", 0.2195, 0.994, 0.814], ["Ga", 0.6228, 0.9952, 0.828], ["Tb", 0.7972, 0.5083, 0.6834], ["O", 0.33, 0.1608, 0.6534], ["O", 0.8121, 0.9634, 0.6973], ["O", 0.3635, 0.1805, 0.9609], ["O", 0.0733, 0.4249, 0.772], ["Ga", 0.2958, 0.8234, 0.9398], ["O", 0.3, 0.2672, 0.8528], ["O", 0.3229, 0.657, 0.6532], ["O", 0.1828, 0.8362, 0.6532], ["O", 0.0029, 0.9971, 0.6522], ["O", 0.0075, 0.0022, 0.9637], ["O", 0.6567, 0.3219, 0.6537], ["O", 0.3615, 0.9774, 0.9137], ["O", 0.786, 0.5078, 0.8851], ["Ga", 0.5789, 0.4044, 0.8738], ["O", 0.8769, 0.0596, 0.9118], ["O", 0.9616, 0.364, 0.9148], ["O", 0.3479, 0.5538, 0.7833], ["O", 0.9086, 0.1059, 0.7503], ["Ga", 0.8212, 0.3126, 0.9438], ["O", 0.0896, 0.1887, 0.7984], ["Tb", 0.2015, 0.3352, 0.754], ["Ga", 0.8953, 0.015, 0.8718], ["Ga", 0.3919, 0.6577, 0.8177], ["O", 0.3671, 0.2453, 0.7819], ["O", 0.8341, 0.1601, 0.6532], ["Ga", 0.9491, 0.0111, 0.7787], ["O", 0.6937, 0.6524, 0.7028], ["O", 0.4931, 0.7679, 0.8921], ["O", 0.9907, 0.4886, 0.9643], ["O", 0.5026, 0.508, 0.9641], ["O", 0.4886, 0.0668, 0.7752], ["O", 0.269, 0.5424, 0.8492], ["O", 0.5153, 0.0028, 0.6533], ["Ga", 0.9495, 0.4046, 0.7409], ["Ga", 0.2447, 0.1831, 0.8155], ["O", 0.7173, 0.0071, 0.8651], ["Ga", 0.9525, 0.142, 0.7091], ["Ga", 0.5941, 0.7, 0.8693], ["O", 0.6745, 0.191, 0.8295], ["O", 0.641, 0.0782, 0.7071]]}, "definitions": "The barrier for holes is the channel's valence edge less the insulator's, and that for electrons is the insulator's conduction edge less the channel's. By our own rule, the glass's valence edge passes over one filled level for every 20 anions, which in oxides usually puts it 0.2 to 0.7 eV under the highest, and with nitrogen can put it further. Its conduction edge passes over up to as many empty levels that are spread over fewer than ten atoms.", "run_times": ["r²SCAN and HSE06 on the channel's crystal in our DFT code (8 atoms): 8 s on 16 vCPUs (Intel Xeon).", "melt, quench and vibrations of the glass with PET-MAD, 6 runs (115 atoms): 1,170 to 2,497 s each on 4 vCPUs (AMD EPYC, Intel Xeon).", "r²SCAN relaxation of the glass in our DFT code, 6 runs (115 atoms): 179 to 767 s each on 16 vCPUs (Intel Xeon).", "levels of the glass in our DFT code, once with HSE06 and twice with dielectric-dependent PBE0, 6 runs (115 atoms): 615 to 2,242 s each on 16 vCPUs (Intel Xeon).", "melt and quench of the insulator on the channel with PET-MAD, 10 runs (280 atoms): 1,416 to 3,960 s each on 16 vCPUs (AMD EPYC).", "r²SCAN relaxation of the stack in our DFT code, 10 runs (376 atoms): 241 to 422 s each on 16 vCPUs (Intel Xeon)."]}